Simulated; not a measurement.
{"formula": "Sr2Co2O5", "space_group": "Cm", "property": "electric field gradients and quadrupole couplings", "method": {"name": "r²SCAN+U (U = 2.3 eV on Co)", "program": "dft", "known_error": "In our tests on 74 crystals, none a known magnet or with a U, 83 quadrupole couplings lay typically 10% from the measured ones, but small ones can be far off, and in four salts with nearly degenerate d orbitals Fe's Mössbauer splittings were mostly 1.6 to 3 times too large."}, "notes": ["The gradients are for atoms at rest. Vzz is the tensor's principal value of largest size. A coupling is the size of eQVzz/h, for the isotope's tabulated quadrupole moment Q (Stone, IAEA, INDC(NDS)-0833, 2021). A site's number counts its element's sites in the structure's order.", "The gradients are those of the magnetic state, whose order, uneven filling of the orbitals or slight distortion can give a site a gradient or an asymmetry that the structure's symmetry forbids. Where it makes a site's atoms differ, the largest is given. An NQR line leaves out the hyperfine field of that order, which would split it.", "The remaining notes are on the crystal's structure and ground state.", "In our tests on oxides, the gap in r²SCAN with a U missed measured ones by 0.5 eV on average, and was about as often too wide as too narrow.", "r²SCAN+U can choose the wrong magnetic order, or give one to a crystal that really has none."], "caution": "Some of these results are doubtful; see the notes after them.", "structure": {"cell": {"a": 8.006, "b": 7.677, "c": 5.596, "beta": 133.46}, "sites": [["Sr", "4b", 0, 0.2483, 0], ["Co", "2a", 0.0394, 0, 0.5343], ["Co", "2a", 0.4659, 0, 0.4494], ["O", "2a", 0.2402, 0, 0.9932], ["O", "2a", 0.3071, 0, 0.5817], ["O", "2a", 0.7589, 0, 0.6625], ["O", "4b", 0.4299, 0.2834, 0.3896]], "relaxed_in": "r²SCAN+U (U = 2.3 eV on Co)", "starting_structure": "a calculated one from the Materials Project"}, "values": {"sites": {"Sr": {"Vzz_1e21_V_per_m2": -2.59, "asymmetry": 0.94, "isotope": "87Sr", "quadrupole_coupling_size_MHz": 19.1, "highest_NQR_line_MHz": 2.94}, "Co1": {"Vzz_1e21_V_per_m2": -8.51, "asymmetry": 0.59, "Vzz_axis": "at 69° to its shortest bond (to O)", "isotope": "59Co", "quadrupole_coupling_size_MHz": 86.4, "highest_NQR_line_MHz": 17.8}, "Co2": {"Vzz_1e21_V_per_m2": -9.87, "asymmetry": 0.3, "Vzz_axis": "at 90° to its shortest bond (to O)", "isotope": "59Co", "quadrupole_coupling_size_MHz": 100, "highest_NQR_line_MHz": 21.3}, "O1": {"Vzz_1e21_V_per_m2": 7.37, "asymmetry": 0.14, "isotope": "17O", "quadrupole_coupling_size_MHz": 4.56, "highest_NQR_line_MHz": 1.36}, "O2": {"Vzz_1e21_V_per_m2": 7.24, "asymmetry": 0.39, "isotope": "17O", "quadrupole_coupling_size_MHz": 4.48, "highest_NQR_line_MHz": 1.31}, "O3": {"Vzz_1e21_V_per_m2": -3.02, "asymmetry": 0.7, "isotope": "17O", "quadrupole_coupling_size_MHz": 1.87, "highest_NQR_line_MHz": 0.519}, "O4": {"Vzz_1e21_V_per_m2": 5.5, "asymmetry": 0.32, "isotope": "17O", "quadrupole_coupling_size_MHz": 3.41, "highest_NQR_line_MHz": 1.0}}}, "ground_state": {"method": "r²SCAN+U", "program": "dft", "energy_above_hull_meV_per_atom": 57, "magnetic_order": "ferrimagnetic"}, "notes_on_the_results": {"notes": ["By Löwdin's projections, Co1's d orbitals hold 7.01 electrons, and dxy + dx²−y² − (dxz + dyz)/2 − dz² is −0.37, with z along the axis of Vzz; Co2's d orbitals hold 6.99 electrons, and dxy + dx²−y² − (dxz + dyz)/2 − dz² is −0.38, with z along the axis of Vzz. These counts move charge from anions to cations, so they compare only between sites with like neighbours, and to about 0.03 electron. A positive imbalance makes Vzz more positive, but uneven p orbitals, which aren't counted, often outweigh it.", "Where the asymmetry is near 1, Vzz's sign and axis say little.", "The remaining notes are on the crystal's structure and ground state.", "The crystal's relaxation began in space group P1 with 9 atoms in the primitive cell, and ended within 0.03 Å of the higher symmetry of space group Cm.", "Another structure of this formula, one from the Materials Project in space group Pnma, lies 55 meV per atom below the crystal.", "Its opposed Co moments are equal, as in an antiferromagnet, and it counts as ferrimagnetic only because no symmetry relates their sites.", "The electrons with a U may settle in several states, and this is the lowest that a search found in this cell."]}, "run_times": {"this_property": ["r²SCAN+U single point with electric field gradients (9 atoms, 7×7×7 k-mesh, spin-polarised): 29 s on 16 vCPUs (AMD EPYC).", "r²SCAN+U single point (9 atoms, 7×7×7 k-mesh, spin-polarised): 51 s on 16 vCPUs (AMD EPYC).", "Together these used 21 vCPU-minutes."]}}